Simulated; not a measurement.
{"film": "amorphous Ga₂O₃", "defect": "an oxygen vacancy", "method": "Plane-wave PAW DFT in VASP 6.6.1, with the potentials In_d, Ga_d_GW, Zn, O and H, at 450 eV, in a periodic amorphous cell of about 72 metal atoms, made self-consistent at the one k-point (¼, ¼, ¼). Each run begins with a rough one in PBEsol, which in a charged cell gives a BRMIX warning, as it starts from neutral atoms. Every run is a single point at a structure that r²SCAN relaxed in our DFT code, in a cell that a learned potential had quenched. A defect's structure is a minimum from a search about one site. It needn't be the lowest there, nor its charge the stable one. The cell has one defect for about 100 O, and a uniform background cancels any charge. Its O are matched to the perfect film's by the least movement, which also names any vacant site, and a distance from the defect is from the nearest of that site and its H. r²SCAN and LAK are meta-GGAs, and HSE06 is a screened hybrid. A hyperfine coupling, as ESR or ENDOR sees it, is between the cell's one unpaired electron and a nucleus, with the atoms at rest, scalar relativity and no spin–orbit coupling. It has an isotropic (Fermi contact) part and a dipolar one, and its principal values include both. The core's polarisation is included for O, and left out for the metals. The nuclear g-factors are 5.586 for ¹H, −0.758 for ¹⁷O, 1.231 for ¹¹⁵In, 1.344 for ⁶⁹Ga and 0.350 for ⁶⁷Zn, from PySCF's table. An atom's spin is that within its own sphere, so the atoms' spins add up to less than one, and H's small sphere holds only about 37% of a neutral H atom's. The spread is the share of the atoms over which the spin lies, by the participation ratio of their spins' sizes. The pattern's standard deviation is that in field of all the ESR lines together, resolved splittings included, from the couplings of all the cell's In, Ga and H, taken as those isotopes, over all directions, at a g of 2 and in a much greater field. It isn't one line's width, and where one nucleus gives most of it, ESR may see separate lines. In, Ga and Zn count as bonded to O within 2.65, 2.35 and 2.5 Å, and to H within 2.45, 2.2 and 2.25, and H to O within 1.3.", "film's_making": "The film is modelled by 8 cubic, periodic and stoichiometric cells of 180 atoms, with no surface and no hydrogen of their own. A learned potential cooled each from a melt, at 10 K/ps from 1,900 to 700 K, at no pressure. r²SCAN relaxed the cells to zero pressure, though a cube keeps a shear stress of about 1 GPa, and aged them: it put a vacancy (neutral, and +2) or a proton at each O, or a hydride beside each metal atom, relaxed, undid that and relaxed again, and kept any form that was over 0.04 eV lower with no O–O or metal–metal bond. A wider search can still find lower ones. A sputtered or ALD film isn't made so, and its structure may differ.", "known_errors": "Such a form is almost never the stable one, and many sites have none. Of about 2,100, 99% lay over the mean of the two neighbouring charges in HSE06, and a neutral H atom by 1.7 to 3.2 eV. In eight small radicals in r²SCAN, each element's largest principal values were on average within 3% of those of PySCF with all electrons. In another, whose spin lies in a p orbital of O, r²SCAN's isotropic part there was 50% too large, and HSE06's 4%. At a Zn with spin in its d shell, the core's term that is left out can exceed the isotropic coupling. In six defects' cells in r²SCAN, four k-points moved the largest isotropic coupling by at most 3%, though in three the gap closed, so a larger cell, which wasn't tried, might not hold the electron so. LAK's and HSE06's values are at r²SCAN's structure, and would differ at their own. No second code has repeated a film.", "lab_check": "Against the largest principal values at ten nuclei, of interstitial Zn in ZnSe, H in CaF₂, muonium in MgO and the radicals ZnH, GaO and InO, HSE06's median miss was 5%, with eight within 30%, which passes our bars of 15% and three quarters. r²SCAN's was 5%, and LAK's 6%. But the only Ga and In among them, in GaO and InO, were 46 and 68% too small in HSE06, 30 and 44% in r²SCAN, and 10 and 12% in LAK. We found no measured coupling of a vacancy, or in a film.", "series": "Hyperfine couplings: oxygen vacancies in amorphous Ga₂O₃", "cell": {"name": "cell 6, site 112", "atoms_with_no_defect": "Ga72 O108", "side_Å": 12.91, "film's_density_g/cm³": 5.26}, "charge": "+1", "metals_about_the_vacant_site_in_the_perfect_film": "Ga3", "about_this_form": ["A wider search in r²SCAN has since found a lower form at this site and charge."], "electrons": "one more than O²⁻, OH⁻, H⁻ and H₂ need", "spin's_spread": {"r²SCAN": 0.04, "LAK": 0.042, "HSE06": 0.038}, "atom_with_the_most_spin_in_its_sphere": {"r²SCAN": "Ga 4", "LAK": "Ga 4", "HSE06": "Ga 4"}, "nuclei,_which_are_any_H_and_the_atoms_with_the_most_spin_or_contact_density": [{"nucleus": "⁶⁹Ga of atom 4", "neighbours": "O at 1.85, 1.88, 1.92 and 2.22 Å; nearest metal Ga at 3.00 Å", "from_the_defect_Å": 1.54, "in_the_perfect_film": "O at 1.83, 1.86, 1.86 and 1.92 Å; nearest metal Ga at 2.97 Å", "moved_from_there_Å": 0.96, "spin_in_s,_p_and_d": {"r²SCAN": "0.060 0.070 0.014", "LAK": "0.058 0.068 0.013", "HSE06": "0.061 0.073 0.016"}, "isotropic_coupling_MHz": {"HSE06": 1142}, "principal_values_MHz": {"HSE06": [1090, 1092, 1244]}}, {"nucleus": "⁶⁹Ga of atom 10", "neighbours": "O at 1.87, 1.92, 1.92 and 1.92 Å; nearest metal Ga at 2.77 Å", "from_the_defect_Å": 1.81, "in_the_perfect_film": "O at 1.88, 1.90, 1.93, 1.93 and 1.96 Å; nearest metal Ga at 2.77 Å", "moved_from_there_Å": 0.12, "spin_in_s,_p_and_d": {"r²SCAN": "0.040 0.069 0.017", "LAK": "0.039 0.067 0.017", "HSE06": "0.041 0.071 0.018"}, "isotropic_coupling_MHz": {"HSE06": 750}, "principal_values_MHz": {"HSE06": [698, 702, 849]}}, {"nucleus": "¹⁷O of atom 104", "neighbours_(and_how_many_O_each_metal_has)": "Ga at 1.80 Å (4 O), Ga at 1.85 Å (4 O)", "from_the_defect_Å": 2.67, "in_the_perfect_film": "Ga at 1.80 Å (4 O), Ga at 1.86 Å (4 O), Ga at 2.10 Å (5 O)", "moved_from_there_Å": 0.35, "spin_in_s,_p_and_d": {"r²SCAN": "0.005 0.111 0.000", "LAK": "0.005 0.113 0.000", "HSE06": "0.005 0.106 0.000"}, "isotropic_coupling_MHz": {"HSE06": -33.9}, "principal_values_MHz": {"HSE06": [-12.2, -12.9, -76.7]}}, {"nucleus": "¹⁷O of atom 129", "neighbours_(and_how_many_O_each_metal_has)": "Ga at 1.80 Å (4 O), Ga at 1.89 Å (4 O), Ga at 2.22 Å (4 O)", "from_the_defect_Å": 2.21, "in_the_perfect_film": "Ga at 1.87 Å (5 O), Ga at 1.88 Å (4 O), Ga at 2.10 Å (5 O)", "moved_from_there_Å": 0.66, "spin_in_s,_p_and_d": {"r²SCAN": "0.006 0.056 0.000", "LAK": "0.006 0.059 0.000", "HSE06": "0.006 0.054 0.000"}, "isotropic_coupling_MHz": {"HSE06": -54.8}, "principal_values_MHz": {"HSE06": [-43.3, -43.7, -77.3]}}, {"nucleus": "⁶⁹Ga of atom 16", "neighbours": "O at 1.78, 1.80, 1.84 and 1.88 Å; nearest metal Ga at 3.01 Å", "from_the_defect_Å": 2.28, "in_the_perfect_film": "O at 1.85, 1.87, 1.89, 1.93 and 2.07 Å; nearest metal Ga at 2.78 Å", "moved_from_there_Å": 0.37, "spin_in_s,_p_and_d": {"r²SCAN": "-0.002 -0.004 0.000", "LAK": "-0.002 -0.005 0.000", "HSE06": "-0.002 -0.003 0.000"}, "isotropic_coupling_MHz": {"HSE06": -33.0}, "principal_values_MHz": {"HSE06": [-32.0, -33.2, -33.7]}}, {"nucleus": "⁶⁹Ga of atom 33", "neighbours": "O at 1.80, 1.82, 1.83 and 1.87 Å; nearest metal Ga at 2.96 Å", "from_the_defect_Å": 3.23, "in_the_perfect_film": "O at 1.80, 1.81, 1.84 and 1.85 Å; nearest metal Ga at 2.96 Å", "moved_from_there_Å": 0.14, "spin_in_s,_p_and_d": {"r²SCAN": "-0.002 -0.003 0.000", "LAK": "-0.003 -0.004 0.000", "HSE06": "-0.002 -0.003 0.000"}, "isotropic_coupling_MHz": {"HSE06": -36.0}, "principal_values_MHz": {"HSE06": [-34.8, -36.1, -37.0]}}], "ESR_pattern's_standard_deviation_mT": {"whole": {"r²SCAN": 55.1, "LAK": 53.6, "HSE06": 54.8}, "without_the_nucleus_that_adds_most": {"r²SCAN": 30.5, "LAK": 29.1, "HSE06": 30.2}}, "run_times": ["r²SCAN single point with spin, and hyperfine couplings, in VASP (179 atoms): 1,029 s on 16 vCPUs (Intel Xeon).", "LAK single point with spin, and hyperfine couplings, in VASP (179 atoms): 1,849 s on 16 vCPUs (AMD EPYC).", "HSE06 single point with spin, and hyperfine couplings, in VASP (179 atoms): 4,150 s on 32 vCPUs (AMD EPYC)."]}